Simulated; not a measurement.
{"formula": "Zr3TiBi2", "space_group": "Immm", "property": "surface energy and work function", "of": {"face": "(1 0 1)", "termination": "half a plane of Ti, with Zr at 0.66 Å beneath it as cut"}, "method": {"name": "r²SCAN on a slab", "program": "dft", "known_error": "In our r²SCAN tests on four faces of Fe and Ni, work functions were 0.25 to 1.0 eV too low, and Fe's mean surface energy matched measurement; other magnets' are untested."}, "notes": ["The slab was started in the crystal's magnetic order, and no other was tried at the face.", "The surface stress is rough: in our test on one face of a metal, it went from 0.8 to 1.9 N/m with the mesh and the thickness.", "The moments are sizes, for each element's outermost atoms, however deep those lie. Each is within a sphere whose radius is about 0.4 of its atom's shortest bond, so a change in that bond at the face changes the value by that alone.", "The cut leaves half of one plane on each side, and a face that ends in a whole plane can have very different values.", "The slab is bare and stoichiometric. A learned potential (PET-OMat) chose its cut and starting positions, from which r²SCAN relaxed it, with its middle held. A reconstruction may have been missed, and no other thickness was tried.", "The values leave out spin–orbit coupling."], "caution": "The crystal's structure or ground state is in some doubt; see the notes after the results.", "values": {"surface_energy_J_per_m2": 1.44, "work_function_eV": 3.33, "tensile_surface_stress_averaged_over_directions_N_per_m": 0.5, "outer_atoms_move_out_from_slab_middle_A": {"Ti": -0.15}, "moment_within_spheres_of_topmost_atoms_μB": {"Ti": 1.25}, "their_moment_within_spheres_in_the_crystal_μB": {"Ti": 0.97}}, "structure": {"cell": {"a": 4.018, "b": 4.333, "c": 15.803}, "sites": [["Zr", "2a", 0, 0, 0], ["Zr", "4j", 0.5, 0, 0.1728], ["Ti", "2c", 0.5, 0.5, 0], ["Bi", "4j", 0.5, 0, 0.3627]], "relaxed_in": "r²SCAN", "starting_structure": "a calculated one from the Alexandria database", "slab": {"atoms": 48, "thickness_A": 15.6, "surface_cell": {"a": 8.43, "b": 8.67, "gamma": 75.1}}}, "ground_state": {"method": "r²SCAN", "program": "dft", "energy_above_hull_meV_per_atom": 0, "magnetic_order": "antiferromagnetic"}, "notes_on_the_results": {"notes": ["The cut breaks 11.3 Zr–Bi (3.01 Å), 11.3 Zr–Ti (2.95 to 3.49 Å), 5.7 Ti–Bi (2.96 Å) and 5.7 Zr–Zr (3.39 Å) bonds per nm², for the two new faces together.", "Another cut of this face gives 1.48 J/m², as the mean of its two sides.", "Another cut of this face gives 1.35 J/m², as the mean of its two sides.", "Another cut of this face gives 1.4 J/m², as the mean of its two sides.", "The remaining notes are on the crystal's structure and ground state.", "Only some starts reach its moments, and DFT often gives such a metal moments that the real one lacks, so this one's may not be real.", "In its magnetic order, a distortion strains the crystal by up to 0.2% and shifts atoms by up to 0.02 Å, which is averaged out in the structure that is given."]}, "run_times": {"this_property": ["The learned potential PET-OMat, first guess at the structure, which DFT may not use (12 atoms): 10 s on 4 vCPUs (AMD EPYC).", "The learned potential PET-OMat, screening and relaxations of candidate slabs, 3 runs (at most 96 atoms): from 89 s (1 face) to 3.5 min (12 faces) on 16 vCPUs (AMD EPYC), summing to 6.5 min.", "r²SCAN relaxation in a fixed cell, 8 runs (spin-polarised, cell with vacuum): from 42 s (24 atoms, 45 k-points, 5 steps) to 24 min (48 atoms, 25 k-points, 8 steps) on 16 vCPUs, summing to 1.9 h.", "r²SCAN single point, 12 runs (spin-polarised): from 65 s (12 atoms, 819 k-points) to 16 min (48 atoms, 49 k-points, cell with vacuum) on 16 vCPUs, summing to 84 min.", "Together these used 54 vCPU-hours.", "These runs were for 8 cuts of its faces together."]}}